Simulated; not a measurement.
{"formula": "CuCo3(PO4)4", "space_group": "Pm", "property": "band gap and magnetic moments under pressure", "method": {"name": "r²SCAN+U (U = 2.3 eV on Co), from cells of slightly less and more volume with the shape and atoms relaxed, at 0 K", "program": "dft", "known_error": "In our tests of r²SCAN on nine mostly stiff crystals without moments, the gap's dE/d ln V was on average 1.0 eV from the measured one and its dE/dP 7 meV per GPa, though a soft crystal's error per GPa can be many times that, and those tests say nothing of a magnet's slopes."}, "notes": ["The remaining notes are on the crystal's structure and ground state.", "r²SCAN binds monovalent Cu in oxides too weakly against divalent Cu and the metal, by about 0.1 eV for each Cu atom in our test against measurement. So it makes Cu₂O unstable against CuO and Cu, though the real one is stable.", "In our tests on oxides, the gap in r²SCAN with a U missed measured ones by 0.5 eV on average, and was about as often too wide as too narrow.", "r²SCAN+U can choose the wrong magnetic order, or give one to a crystal that really has none."], "caution": "Some of these results are doubtful; see the notes after them.", "values": {"gap_slope_with_pressure_meV_per_GPa": null, "gap_slope_with_log_volume_eV": null, "least_direct_gap_slope_with_log_volume_eV": null, "log_moment_slope_with_log_volume": 0.03, "hydrostatic_bulk_modulus_GPa": 43.2}, "structure": {"cell": {"a": 4.776, "b": 5.814, "c": 9.816, "beta": 93.09}, "sites": [["Cu", "1a", -0.0167, 0, 0.0042], ["Co", "1a", 0.2908, 0, 0.5221], ["Co", "1b", 0.4162, 0.5, 0.0946], ["Co", "1b", 0.7743, 0.5, 0.5952], ["P", "1a", 0.4599, 0, 0.2068], ["P", "1a", 0.7765, 0, 0.7066], ["P", "1b", 0.248, 0.5, 0.4058], ["P", "1b", 0.9295, 0.5, 0.9047], ["O", "1a", 0.0871, 0, 0.6886], ["O", "1a", 0.1383, 0, 0.1758], ["O", "1a", 0.5058, 0, 0.3609], ["O", "1a", 0.7258, 0, 0.8598], ["O", "1b", 0.1841, 0.5, 0.2536], ["O", "1b", 0.5686, 0.5, 0.4299], ["O", "1b", 0.6202, 0.5, 0.9228], ["O", "1b", 1.001, 0.5, 0.7544], ["O", "2c", 0.0962, 0.3023, 0.9814], ["O", "2c", 0.1108, 0.2923, 0.478], ["O", "2c", 0.5901, 0.2135, 0.1414], ["O", "2c", 0.6122, 0.2024, 0.6336]], "relaxed_in": "r²SCAN+U (U = 2.3 eV on Co)", "starting_structure": "a calculated one from the Alexandria database"}, "ground_state": {"method": "r²SCAN+U", "program": "dft", "energy_above_hull_meV_per_atom": 82, "band_gap_eV": 0.45, "magnetic_order": "antiferromagnetic", "kind_of_order_is_decided_in_this_method": false}, "notes_on_the_results": {"notes": ["With 2% less and more volume (steps of 0.02 in ln V), and the shape and atoms relaxed, in the same magnetic order, the pressure changes by +0.90 and −0.82 GPa, which is a bulk modulus of 43.2 GPa. Each 1% of volume changes a by 0.45%, b by 0.21% and c by 0.35%, and the angles too.", "The r²SCAN+U gap changes by −22 meV when squeezed and by +13 meV when stretched. Those make no single slope. The squeezed side alone gives a dE/d ln V of 1.11 eV and the stretched side 0.67, and neither counts as a result.", "The least direct gap changes by −22 meV when squeezed and by +13 meV when stretched. Those make no single slope. The squeezed side alone gives a dE/d ln V of 1.11 eV and the stretched side 0.67, and neither counts as a result.", "The integral of the spin density's size, which is 0.43 μB per atom, changes by −0.02% when squeezed and by +0.11% when stretched, so d ln m/d ln V is 0.03.", "The remaining notes are on the crystal's structure and ground state.", "Started from a learned potential's guess instead, DFT relaxes the crystal into another form, with space group Pm and 11.42 Å³ per atom, which is 12 meV per atom lower, and which the energy above the hull doesn't count.", "In its magnetic order, a distortion shifts atoms by up to 0.01 Å, which is averaged out in the structure that is given."]}, "run_times": {"this_property": ["r²SCAN+U relaxation in a fixed cell, 11 runs (48 atoms, 96 k-points, spin-polarised): from 4.8 min (2 steps) to 18 min (9 steps) on 16 vCPUs (AMD EPYC), summing to 2.6 h.", "r²SCAN+U single point with band energies, 3 runs (48 atoms, 96 k-points, spin-polarised): from 3.2 min (bands at 80 k-points) to 4.2 min (bands at 81 k-points) on 16 vCPUs (AMD EPYC), summing to 11 min.", "Together these used 45 vCPU-hours."]}}